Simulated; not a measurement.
{"formula": "Ba2ThCd2Sb4", "space_group": "C2/m", "property": "spin–orbit splittings at the band edges", "method": {"name": "r²SCAN with spin–orbit coupling", "program": "dft", "known_error": "In our tests on 11 semiconductors with no atom heavier than tellurium, r²SCAN's split-off energies were typically 5% under the measured ones (in Carrier and Wei, arXiv:cond-mat/0403409), while its gaps are usually too narrow, and its spin splittings have had only one test against measurement (Sakano et al., arXiv:1205.3005)."}, "notes": ["The bands, and so the gap, were made self-consistent with spin–orbit coupling, with no atom moved.", "The crystal has an inversion, which with time reversal keeps every level twofold, so no band's spins are split.", "Coordinates of k are in the reciprocal axes of the conventional cell."], "caution": "The crystal's structure or ground state is in some doubt; see the notes after the results.", "structure": {"cell": {"a": 16.736, "b": 4.588, "c": 8.314, "beta": 110.35}, "sites": [["Ba", "4i", 0.1301, 0, 0.5754], ["Th", "2a", 0, 0, 0], ["Cd", "4i", 0.3235, 0, 0.0091], ["Sb", "4i", 0.2044, 0, 0.212], ["Sb", "4i", 0.4903, 0, 0.2574]], "relaxed_in": "r²SCAN+rVV10", "starting_structure": "a calculated one from the Alexandria database"}, "values": {"r²SCAN_gap_without_the_coupling_eV": 0.27, "r²SCAN_gap_with_the_coupling_eV": 0.23, "valence_top_at": "near k = (0, 0.17, 0)", "conduction_bottom_at": "Γ", "valence_spin_splitting_meV": 0, "valence_spin_splitting_coefficient_α_eV_Å": 0, "conduction_spin_splitting_meV": 0, "conduction_spin_splitting_coefficient_α_eV_Å": 0}, "ground_state": {"method": "r²SCAN+rVV10", "program": "dft", "energy_above_hull_meV_per_atom": 0, "magnetic_order": "none"}, "notes_on_the_results": {"notes": ["Without the coupling, neither edge is a threefold level that lies clear of the other bands, so no split-off energy is given.", "The remaining notes are on the crystal's structure and ground state.", "In r²SCAN+rVV10, a gap as narrow as this crystal's is often half the real one, or less."]}, "run_times": {"this_property": ["r²SCAN single point, 2 runs (9 atoms): 10 s (36 k-points) and 13 s (128 k-points) on 4 vCPUs.", "r²SCAN single point with band energies (9 atoms, 80 k-points, bands at 142 k-points): 17 s on 16 vCPUs (Intel Xeon).", "r²SCAN single point with band energies (9 atoms, 80 k-points, bands at 13 k-points): 19 s on 4 vCPUs (Intel Xeon).", "r²SCAN+SOC single point with band energies (9 atoms, 60 k-points, with a search for the band edges over many further k-points): 21 s on 16 vCPUs (Intel Xeon).", "Together these used 13 vCPU-minutes."]}}